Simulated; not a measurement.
{"formula": "C26H28CdN4O8", "space_group": "P-1", "property": "orbital make-up of the electronic states", "method": {"name": "r²SCAN+rVV10, with Löwdin's projections of the states", "program": "our DFT code", "known_error": "In our tests on 61 crystals, our DFT code and VASP agreed within 0.05 eV on a centre and 1 point on a share nine times in ten, but another choice of orbitals often changes a share by 10 to 60% of itself, and typically moves a centre by 0.1 eV, or by 0.3 for an early metal's d and 0.7 for a metal's p."}, "notes": ["Our DFT code projects the states on free atoms' orbitals, made orthogonal by Löwdin's method, and our own script averages over energy, so counts and shares are approximate.", "A shell's centre is the mean energy of the middle 80% of its filled states, over all its element's atoms, and its marks are the means around their 10% and 90% points. Its count includes its share of the bonds, so a formally empty shell has one too.", "In our tests against measurement (in arXiv:1505.05245 and arXiv:2007.11150), r²SCAN put the d states of Zn and Cd 1.6 to 3.2 eV too high.", "Energies are from the valence-band top, and states are counted down to −12 eV, or −17 for Cd 4d. A shell may have gaps between its marks, so its centre is a mean and needn't be a level. Weight in a distant band can pull a mark far out, and the centre too.", "The shares of the highest filled and the lowest empty state are means over any states that are degenerate with them. Those within 0.3 eV can differ, since a flatter band nearby can outweigh that state.", "The rest of the states lies in shells that aren't named, such as most elements' outer s, or in no orbital, as between the atoms. Most metals' empty p shells aren't projected on, so their neighbours' counts and shares take in part of that weight.", "The remaining notes are on the crystal's structure and ground state.", "The gap in r²SCAN+rVV10 is typically 20 to 30% too narrow, by our tests."], "caution": "Some of these results are doubtful; see the notes after them.", "values": {"filled_shells": {"N 2p": {"electrons_per_atom": 3.7, "centre_eV": -5.23, "lower_mark_eV": -10.3, "upper_mark_eV": -1.1}, "H 1s": {"electrons_per_atom": 0.6, "centre_eV": -6.02, "lower_mark_eV": -10.4, "upper_mark_eV": -2.6}, "Cd 4d": {"electrons_per_atom": 10.0, "centre_eV": -6.42, "lower_mark_eV": -7.4, "upper_mark_eV": -4.5}, "C 2p": {"electrons_per_atom": 2.7, "centre_eV": -5.02, "lower_mark_eV": -9.4, "upper_mark_eV": -1.0}, "O 2p": {"electrons_per_atom": 4.7, "centre_eV": -3.74, "lower_mark_eV": -7.8, "upper_mark_eV": -1.0}}, "shares_within_0.3_eV_of_the_valence_band_top_percent": {"C 2p": 71, "N 2p": 15, "O 2p": 8, "H 1s": 4, "the rest": 1}, "shares_within_0.3_eV_of_the_conduction_band_bottom_percent": {"C 2p": 74, "O 2p": 20, "H 1s": 1, "the rest": 4}, "shares_of_the_highest_filled_state_percent": {"C 2p": 71, "N 2p": 15, "O 2p": 8, "H 1s": 4, "the rest": 1}, "shares_of_the_lowest_empty_state_percent": {"C 2p": 74, "O 2p": 20, "H 1s": 1, "the rest": 4}}, "structure": {"cell": {"a": 7.337, "b": 8.698, "c": 11.028, "alpha": 95.07, "beta": 102.85, "gamma": 112.11}, "sites": [["N", "2i", 0.127, 0.2812, 0.994], ["N", "2i", 0.2772, 0.5604, 0.0555], ["H", "2i", -0.0084, 0.312, 0.2058], ["H", "2i", 0.0677, 0.4636, 0.4196], ["H", "2i", 0.0963, 0.1387, 0.7437], ["H", "2i", 0.2493, 0.3401, 0.2643], ["H", "2i", 0.2154, 0.0852, 0.4226], ["H", "2i", 0.2391, 0.3252, 0.5982], ["H", "2i", 0.2292, 0.6837, 0.453], ["H", "2i", 0.3393, 0.5319, 0.4568], ["H", "2i", 0.3161, 0.9326, 1.002], ["H", "2i", 0.3264, 0.6761, 0.1119], ["H", "2i", 0.3553, 0.0151, 0.8831], ["H", "2i", 0.3533, 0.1019, 0.6546], ["H", "2i", 0.4105, 0.6347, 0.6684], ["H", "2i", 0.4477, 0.7691, 0.8847], ["Cd", "1a", 0, 0, 0], ["C", "2i", 0.1507, 0.3972, 0.2149], ["C", "2i", 0.1819, 0.4104, 0.0873], ["C", "2i", 0.1727, 0.2748, 0.7737], ["C", "2i", 0.1908, 0.3511, 0.8948], ["C", "2i", 0.2093, 0.5592, 0.4092], ["C", "2i", 0.2518, 0.38, 0.6936], ["C", "2i", 0.2869, 0.5282, 0.9329], ["C", "2i", 0.3399, 0.048, 0.4576], ["C", "2i", 0.3405, 0.9819, 0.2316], ["C", "2i", 0.3486, 0.5562, 0.733], ["C", "2i", 0.3697, 0.6335, 0.8539], ["C", "2i", 0.4152, 0.0562, 0.5861], ["C", "2i", 0.424, 0.9916, 0.3705], ["O", "2i", 0.2156, 0.0477, 0.2005], ["O", "2i", 0.2009, 0.5608, 0.2803], ["O", "2i", 0.2478, 0.9524, 0.9206], ["O", "2i", 0.402, 0.9096, 0.154]], "relaxed_in": "r²SCAN+rVV10", "starting_structure": "a measured one from the Crystallography Open Database"}, "ground_state": {"method": "r²SCAN+rVV10", "program": "our DFT code", "energy_above_hull_meV_per_atom": 161, "magnetic_order": "none"}, "notes_on_the_results": {"notes": ["What a shell has below the lowest energy that is counted, as in the 2s bands of N, O and F, is left out, so its count can be short. That limit may run through a band here, so the marks and centres of N 2p and H 1s may depend on it."]}, "run_times": {"this_property": ["Our DFT code, r²SCAN+rVV10 single point with density of states (67 atoms, 48 k-points, 378-point k-mesh for the density of states): 3.0 min on 16 vCPUs (AMD EPYC)."]}}